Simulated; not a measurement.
{"series": "X• + H₂ → X–H + H (X is the site's own atom), at the dangling bond that H176 leaves in a stack of Si₃N₄ on the polar faces of Al₀.₂₅Ga₀.₇₅N, and in stacks of the same bonding, by the channel's share of Al", "what_changes": "the channel's share of Al", "about": "These values are gathered from the members' own records, and the series may have further members that aren't given here. A pair of members is compared in the methods that have both. The methods disagree on it if two put it in opposite orders, each by more than any stated margin, and it's otherwise too close to tell if one is within that margin. Signs are counted likewise. A percentage is null where the mean size is within the margin. Agreement between methods doesn't show that they're right.", "quantities": [{"quantity": "the barrier from the start, in eV", "methods_and_checks": ["Plane-wave PAW DFT, with waves that fade out about a cutoff of 510 eV and end at 561, the one k-point (¼, ¼, ¼) and 0.01 eV of Gaussian smearing. A learned potential proposed each route, and r²SCAN and HSE06 each relaxed its ends and its elastic band, unless a member's note says otherwise. The other hybrids are single points on HSE06's path, and the other functionals on r²SCAN's. Each member has its own lowest route, so the partner atoms can differ, as well as what the series changes. A route has a start and an end. Each is this route's own local minimum, with the reactants or the products side by side, and their lowest form can lie well under it. A site alone was relaxed once from the clean stack's structure, with no search for lower forms. Against 10 measured activation energies of H₂'s reaction with dangling bonds and of the H's loss, with zero-point terms, HSE06 was 0.35 eV off on average (16% of their size). That missed our marks, but beat predicting no change between like cases. The others' mean misses were: HISS 0.36 eV (17%), r²SCAN 0.39 eV (18%). At the Si and Ge of a channel, its barriers counted from H₂ in the gas were on average 0.33 eV too low (21%), and its energies to free an H atom 0.48 eV too high (18%). Some of the measured barriers count from H₂ dissolved in the oxide, which could move that first error by 0.1 eV (6%) either way. Those are all in Si, SiGe, SiC or SiO₂, and no other material's, passivant's or step's energy was checked."], "members": [{"member": "0%: a dangling bond on N, backed by two Si, with GaN", "note": "In HSE06 and r²SCAN the H that is given off ends bonded to N173, and not as a free atom.", "HSE06": 0.94, "HISS": 1.04, "LC-ωPBE": 1.03, "r²SCAN": 0.91, "r²SCAN+rVV10": 0.9, "RPBE": 0.85}, {"member": "25%: a dangling bond on N, backed by two Si, with Al₀.₂₅Ga₀.₇₅N", "note": "In HSE06 the H that is given off ends bonded to N173, and not as a free atom. In r²SCAN the program warned that an end may lie above its minimum, which would make the barrier from it too low. The two paths differ in whether N173–H294 changes, so some of the functionals' spread may come from that. HSE06's end relaxed to another structure than r²SCAN's, with an atom over 0.7 Å away, so their reaction energies and the barriers from there can't be compared.", "HSE06": 0.95, "HISS": 1.04, "LC-ωPBE": 1.03, "r²SCAN": 0.92, "r²SCAN+rVV10": 0.92, "RPBE": 0.88}], "agreement": {"margin": 0.05, "all methods": {"on_each_member's_sign": {"agree": 2, "disagree": 0}, "on_each_pair's_order": {"agree": 0, "disagree": 0, "too_close_to_tell": 1}}, "HISS against HSE06": {"on_each_member's_sign": {"agree": 2, "disagree": 0}, "on_each_pair's_order": {"agree": 0, "disagree": 0, "too_close_to_tell": 1}, "mean_difference": 0.095, "mean_absolute_difference_as_percent_of_the_mean_size": 10.1, "mean_absolute_difference_in_changes_between_members_as_percent_of_their_mean_size": null}, "LC-ωPBE against HSE06": {"on_each_member's_sign": {"agree": 2, "disagree": 0}, "on_each_pair's_order": {"agree": 0, "disagree": 0, "too_close_to_tell": 1}, "mean_difference": 0.085, "mean_absolute_difference_as_percent_of_the_mean_size": 9.0, "mean_absolute_difference_in_changes_between_members_as_percent_of_their_mean_size": null}, "r²SCAN against HSE06": {"on_each_member's_sign": {"agree": 2, "disagree": 0}, "on_each_pair's_order": {"agree": 0, "disagree": 0, "too_close_to_tell": 1}, "mean_difference": -0.03, "mean_absolute_difference_as_percent_of_the_mean_size": 3.2, "mean_absolute_difference_in_changes_between_members_as_percent_of_their_mean_size": null}, "r²SCAN+rVV10 against HSE06": {"on_each_member's_sign": {"agree": 2, "disagree": 0}, "on_each_pair's_order": {"agree": 0, "disagree": 0, "too_close_to_tell": 1}, "mean_difference": -0.035, "mean_absolute_difference_as_percent_of_the_mean_size": 3.7, "mean_absolute_difference_in_changes_between_members_as_percent_of_their_mean_size": null}, "RPBE against HSE06": {"on_each_member's_sign": {"agree": 2, "disagree": 0}, "on_each_pair's_order": {"agree": 0, "disagree": 0, "too_close_to_tell": 1}, "mean_difference": -0.08, "mean_absolute_difference_as_percent_of_the_mean_size": 8.5, "mean_absolute_difference_in_changes_between_members_as_percent_of_their_mean_size": null}}}, {"quantity": "the top's height over the separated reactants, with the site neutral, any molecule in the gas and any carrier at the band edge of the material that each member names, in eV", "methods_and_checks": ["Plane-wave PAW DFT, with waves that fade out about a cutoff of 510 eV and end at 561, the one k-point (¼, ¼, ¼) and 0.01 eV of Gaussian smearing. A learned potential proposed each route, and r²SCAN and HSE06 each relaxed its ends and its elastic band, unless a member's note says otherwise. The other hybrids are single points on HSE06's path, and the other functionals on r²SCAN's. Each member has its own lowest route, so the partner atoms can differ, as well as what the series changes. A route has a start and an end. Each is this route's own local minimum, with the reactants or the products side by side, and their lowest form can lie well under it. A site alone was relaxed once from the clean stack's structure, with no search for lower forms. Against 10 measured activation energies of H₂'s reaction with dangling bonds and of the H's loss, with zero-point terms, HSE06 was 0.35 eV off on average (16% of their size). That missed our marks, but beat predicting no change between like cases. The others' mean misses were: HISS 0.36 eV (17%), r²SCAN 0.39 eV (18%). At the Si and Ge of a channel, its barriers counted from H₂ in the gas were on average 0.33 eV too low (21%), and its energies to free an H atom 0.48 eV too high (18%). Some of the measured barriers count from H₂ dissolved in the oxide, which could move that first error by 0.1 eV (6%) either way. Those are all in Si, SiGe, SiC or SiO₂, and no other material's, passivant's or step's energy was checked."], "members": [{"member": "0%: a dangling bond on N, backed by two Si, with GaN", "note": "In HSE06 and r²SCAN the H that is given off ends bonded to N173, and not as a free atom.", "HSE06": 1.35, "HISS": 1.36, "LC-ωPBE": 1.38, "r²SCAN": 1.27, "r²SCAN+rVV10": 1.15, "RPBE": 1.66}, {"member": "25%: a dangling bond on N, backed by two Si, with Al₀.₂₅Ga₀.₇₅N", "note": "In HSE06 the H that is given off ends bonded to N173, and not as a free atom. In r²SCAN the program warned that an end may lie above its minimum, which would make the barrier from it too low. The two paths differ in whether N173–H294 changes, so some of the functionals' spread may come from that. HSE06's end relaxed to another structure than r²SCAN's, with an atom over 0.7 Å away, so their reaction energies and the barriers from there can't be compared.", "HSE06": 1.34, "HISS": 1.35, "LC-ωPBE": 1.38, "r²SCAN": 1.26, "r²SCAN+rVV10": 1.15, "RPBE": 1.65}], "agreement": {"margin": 0.05, "all methods": {"on_each_member's_sign": {"agree": 2, "disagree": 0}, "on_each_pair's_order": {"agree": 0, "disagree": 0, "too_close_to_tell": 1}}, "HISS against HSE06": {"on_each_member's_sign": {"agree": 2, "disagree": 0}, "on_each_pair's_order": {"agree": 0, "disagree": 0, "too_close_to_tell": 1}, "mean_difference": 0.01, "mean_absolute_difference_as_percent_of_the_mean_size": 0.7, "mean_absolute_difference_in_changes_between_members_as_percent_of_their_mean_size": null}, "LC-ωPBE against HSE06": {"on_each_member's_sign": {"agree": 2, "disagree": 0}, "on_each_pair's_order": {"agree": 0, "disagree": 0, "too_close_to_tell": 1}, "mean_difference": 0.035, "mean_absolute_difference_as_percent_of_the_mean_size": 2.6, "mean_absolute_difference_in_changes_between_members_as_percent_of_their_mean_size": null}, "r²SCAN against HSE06": {"on_each_member's_sign": {"agree": 2, "disagree": 0}, "on_each_pair's_order": {"agree": 0, "disagree": 0, "too_close_to_tell": 1}, "mean_difference": -0.08, "mean_absolute_difference_as_percent_of_the_mean_size": 5.9, "mean_absolute_difference_in_changes_between_members_as_percent_of_their_mean_size": null}, "r²SCAN+rVV10 against HSE06": {"on_each_member's_sign": {"agree": 2, "disagree": 0}, "on_each_pair's_order": {"agree": 0, "disagree": 0, "too_close_to_tell": 1}, "mean_difference": -0.195, "mean_absolute_difference_as_percent_of_the_mean_size": 14.5, "mean_absolute_difference_in_changes_between_members_as_percent_of_their_mean_size": null}, "RPBE against HSE06": {"on_each_member's_sign": {"agree": 2, "disagree": 0}, "on_each_pair's_order": {"agree": 0, "disagree": 0, "too_close_to_tell": 1}, "mean_difference": 0.31, "mean_absolute_difference_as_percent_of_the_mean_size": 23.0, "mean_absolute_difference_in_changes_between_members_as_percent_of_their_mean_size": null}}}, {"quantity": "the reaction energy between the separated reactants and products, in eV", "methods_and_checks": ["Plane-wave PAW DFT, with waves that fade out about a cutoff of 510 eV and end at 561, the one k-point (¼, ¼, ¼) and 0.01 eV of Gaussian smearing. A learned potential proposed each route, and r²SCAN and HSE06 each relaxed its ends and its elastic band, unless a member's note says otherwise. The other hybrids are single points on HSE06's path, and the other functionals on r²SCAN's. Each member has its own lowest route, so the partner atoms can differ, as well as what the series changes. A route has a start and an end. Each is this route's own local minimum, with the reactants or the products side by side, and their lowest form can lie well under it. A site alone was relaxed once from the clean stack's structure, with no search for lower forms. Against 10 measured activation energies of H₂'s reaction with dangling bonds and of the H's loss, with zero-point terms, HSE06 was 0.35 eV off on average (16% of their size). That missed our marks, but beat predicting no change between like cases. The others' mean misses were: HISS 0.36 eV (17%), r²SCAN 0.39 eV (18%). At the Si and Ge of a channel, its barriers counted from H₂ in the gas were on average 0.33 eV too low (21%), and its energies to free an H atom 0.48 eV too high (18%). Some of the measured barriers count from H₂ dissolved in the oxide, which could move that first error by 0.1 eV (6%) either way. Those are all in Si, SiGe, SiC or SiO₂, and no other material's, passivant's or step's energy was checked."], "members": [{"member": "0%: a dangling bond on N, backed by two Si, with GaN", "note": "In HSE06 and r²SCAN the H that is given off ends bonded to N173, and not as a free atom.", "HSE06": 0.33, "HISS": 0.23, "LC-ωPBE": 0.16, "r²SCAN": 0.57, "r²SCAN+rVV10": 0.52, "RPBE": 0.72}, {"member": "25%: a dangling bond on N, backed by two Si, with Al₀.₂₅Ga₀.₇₅N", "note": "In HSE06 the H that is given off ends bonded to N173, and not as a free atom. In r²SCAN the program warned that an end may lie above its minimum, which would make the barrier from it too low. The two paths differ in whether N173–H294 changes, so some of the functionals' spread may come from that. HSE06's end relaxed to another structure than r²SCAN's, with an atom over 0.7 Å away, so their reaction energies and the barriers from there can't be compared.", "HSE06": 0.34, "HISS": 0.23, "LC-ωPBE": 0.16, "r²SCAN": 0.57, "r²SCAN+rVV10": 0.53, "RPBE": 0.73}], "agreement": {"margin": 0.05, "all methods": {"on_each_member's_sign": {"agree": 2, "disagree": 0}, "on_each_pair's_order": {"agree": 0, "disagree": 0, "too_close_to_tell": 1}}, "HISS against HSE06": {"on_each_member's_sign": {"agree": 2, "disagree": 0}, "on_each_pair's_order": {"agree": 0, "disagree": 0, "too_close_to_tell": 1}, "mean_difference": -0.105, "mean_absolute_difference_as_percent_of_the_mean_size": 31.3, "mean_absolute_difference_in_changes_between_members_as_percent_of_their_mean_size": null}, "LC-ωPBE against HSE06": {"on_each_member's_sign": {"agree": 2, "disagree": 0}, "on_each_pair's_order": {"agree": 0, "disagree": 0, "too_close_to_tell": 1}, "mean_difference": -0.175, "mean_absolute_difference_as_percent_of_the_mean_size": 52.2, "mean_absolute_difference_in_changes_between_members_as_percent_of_their_mean_size": null}, "r²SCAN against HSE06": {"on_each_member's_sign": {"agree": 2, "disagree": 0}, "on_each_pair's_order": {"agree": 0, "disagree": 0, "too_close_to_tell": 1}, "mean_difference": 0.235, "mean_absolute_difference_as_percent_of_the_mean_size": 70.1, "mean_absolute_difference_in_changes_between_members_as_percent_of_their_mean_size": null}, "r²SCAN+rVV10 against HSE06": {"on_each_member's_sign": {"agree": 2, "disagree": 0}, "on_each_pair's_order": {"agree": 0, "disagree": 0, "too_close_to_tell": 1}, "mean_difference": 0.19, "mean_absolute_difference_as_percent_of_the_mean_size": 56.7, "mean_absolute_difference_in_changes_between_members_as_percent_of_their_mean_size": null}, "RPBE against HSE06": {"on_each_member's_sign": {"agree": 2, "disagree": 0}, "on_each_pair's_order": {"agree": 0, "disagree": 0, "too_close_to_tell": 1}, "mean_difference": 0.39, "mean_absolute_difference_as_percent_of_the_mean_size": 116.4, "mean_absolute_difference_in_changes_between_members_as_percent_of_their_mean_size": null}}}]}